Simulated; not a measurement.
{"formula": "Mn4Nb2O9", "space_group": "Cc", "property": "refractive index and optical absorption", "method": {"name": "r²SCAN+U by independent particles, moved to HSE06's gap, without excitons, local fields, phonons or spin–orbit coupling", "program": "dft", "known_error": "We have no test on magnets, and in our tests on 54 other crystals with direct gaps over 1.2 eV, it missed the refractive index measured below the gap by 3% on average."}, "notes": ["In a magnet one shift for all transitions is crude, and those within an ion's own shell, which colour many such crystals, are missing.", "The onsets share the error of HSE06's gap. In our tests on 44 magnetic insulators of 3d metals, HSE06 missed the measured gap, mostly an edge of absorption, by 0.7 eV on average, and was usually too wide.", "Coordinates of k are in the reciprocal axes of the conventional cell.", "The remaining notes are on the crystal's structure and ground state.", "In our tests on oxides of divalent Mn or Ni, the gap in r²SCAN with a U was mostly too narrow, by up to 1.8 eV.", "r²SCAN+U can choose the wrong magnetic order, or give one to a crystal that really has none."], "caution": "The crystal's structure or ground state is in some doubt; see the notes after the results.", "values": {"refractive_index_at_long_wavelengths": 2.2, "electronic_permittivity": 4.85, "refractive_index_at_589_nm": 2.3, "refractive_index_at_589_nm_by_polarisation": {"at 25° from a": 2.26, "at 28° from c": 2.3, "along b": 2.32}, "birefringence_at_long_wavelengths": 0.057, "birefringence_at_589_nm": 0.062, "abbe_number": 16, "onset_of_direct_absorption_at_1_per_μm_eV": 3.47, "onset_above_band_gap_eV": 0.06, "onset_of_direct_absorption_at_10_per_μm_eV": 3.7, "direct_absorption_at_589_nm_per_μm": 0, "efficiency_of_an_ideal_solar_cell_0.5_μm_thick_by_direct_absorption_percent": 1.4}, "structure": {"cell": {"a": 9.953, "b": 5.321, "c": 13.235, "beta": 92.83}, "sites": [["Mn", "4a", 0, 0.0002, 0], ["Mn", "4a", 0.1691, 0.4868, 0.3365], ["Mn", "4a", 0.201, 0.5073, 0.5764], ["Mn", "4a", 0.3275, 0.0174, 0.67], ["Nb", "4a", 0.0407, 0.0185, 0.7337], ["Nb", "4a", 0.3788, 0.0084, 0.9125], ["O", "4a", 0.0568, 0.3703, 0.4692], ["O", "4a", 0.1252, 0.1445, 0.1174], ["O", "4a", 0.1711, 0.2958, 0.7067], ["O", "4a", 0.2386, 0.1169, 0.3162], ["O", "4a", 0.2967, 0.3154, 0.9425], ["O", "4a", 0.3447, 0.1897, 0.5266], ["O", "4a", 0.3983, 0.3564, 0.1518], ["O", "4a", 0.4667, 0.1923, 0.7771], ["O", "4a", 0.5022, 0.3026, 0.3607]], "relaxed_in": "r²SCAN+U (U = 1.7 eV on Mn)", "starting_structure": "a calculated one from the Materials Project"}, "ground_state": {"method": "r²SCAN+U", "program": "dft", "energy_above_hull_meV_per_atom": 19, "magnetic_order": "antiferromagnetic"}, "notes_on_the_results": {"notes": ["Every transition is moved up by 0.93 eV, which makes the least direct gap 3.45 eV, as in HSE06. The band gap in HSE06 is 3.41 eV, and without phonons nothing is absorbed between the two.", "The transition across r²SCAN+U's least direct gap, at the zone-boundary point k = (0, 0, 0.5), is weak: its Kane energy 2|p|²/m is 0.09 eV, as a mean over polarisations. The first transition at that point whose mean Kane energy is 1 eV or more lies 2.68 eV higher.", "The polarisations' onsets lie close together: their spread, from where one reaches 1 per μm to where all do, is 0.04 eV.", "Up to 10 eV, the mean ε₂, smoothed by 0.1 eV, has peaks of 4.5 at 4.2 eV, 4.8 at 7.0 eV and 4.8 at 9.5 eV.", "The remaining notes are on the crystal's structure and ground state.", "The crystal lies 19 meV per atom above another structure of this formula, a measured one (COD 2002395) in space group P-3c1."]}, "run_times": {"this_property": ["HSE06 single point with band energies (30 atoms, 30 k-points, bands at 7 k-points, spin-polarised): 2.4 min on 16 vCPUs (AMD EPYC).", "r²SCAN+U single point with independent-particle optics (30 atoms, 120 k-points, 60-point k-mesh for the optics, 280 bands, k·p interpolation between the k-points, spin-polarised): 3.5 min on 16 vCPUs (AMD EPYC).", "r²SCAN+U single point with independent-particle optics (30 atoms, 120 k-points, 1 k-point for the optics, 105 empty bands, spin-polarised): 3.6 min on 16 vCPUs (AMD EPYC).", "Together these used 2.5 vCPU-hours."]}}